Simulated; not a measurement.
{"formula": "Tb3FeGaS7", "space_group": "P6_3", "property": "piezoelectric response", "method": {"name": "r²SCAN, from the Berry phases and stresses of strained cells, the Born charges and the vibrations at Γ, at 0 K, with those charges from Berry phases, and with the electronic permittivity in HSE06, in its magnetic order and averaged over that order's domains", "program": "our DFT code", "known_error": "In our tests of r²SCAN on three crystals like wurtzite, d₃₃ was 2 to 20% from the measured one, and a soft crystal's coefficients, or those whose electrons' and atoms' parts largely cancel, can be much further off; none of those tests used our PAW files with 4f in the core or was on a magnet."}, "notes": ["Perturbation theory here doesn't take r²SCAN with spin, so the electronic permittivity, on which k² and g rest in part, is HSE06's. In our tests HSE06's electronic permittivity was 5% below the measured one in MnO, and 7 to 25% below PBEsol+U's in four oxides.", "The coefficients are the independent ones of one structural domain, in Voigt's notation, with x along a and y in the plane of a and b. e is for a held strain, and d for a free crystal. Both change sign in the inverted crystal.", "The remaining notes are on the crystal's structure and ground state.", "Tb is calculated as trivalent, with its 4f electrons held in the core, so their moment and levels are left out. Its PAW file is pslibrary's, regenerated with an added f projector that was set by agreement with VASP.", "r²SCAN can choose the wrong magnetic order, or give one to a crystal that really has none."], "caution": "The crystal's structure or ground state is in some doubt; see the notes after the results.", "structure": {"cell": {"a": 9.642, "c": 6.147}, "sites": [["Tb", "6c", 0.1547, 0.3772, 0], ["Fe", "2a", 0, 0, 0.3263], ["Ga", "2b", "1/3", "2/3", 0.4248], ["S", "2b", "1/3", "2/3", 0.7899], ["S", "6c", 0.0891, 0.5685, 0.2682], ["S", "6c", 0.1022, 0.2375, 0.5858]], "relaxed_in": "r²SCAN", "starting_structure": "a measured one from the Crystallography Open Database"}, "values": {"largest_longitudinal_e_C_per_m2": 1.04, "largest_longitudinal_d_pC_per_N": 13.5, "largest_shear_d_pC_per_N": 14.5, "size_of_hydrostatic_d_pC_per_N": 4.8, "largest_longitudinal_g_mV_m_per_N": 86.0, "largest_thickness_coupling_k2_percent": 6.6, "largest_shear_thickness_coupling_k2_percent": 4.3, "largest_clamped_film_e31f_C_per_m2": 0.52, "largest_harvesting_figure_GPa": 1.9, "e_C_per_m2": {"e14": -0.01, "e15": 0.15, "e31": 0.03, "e33": -1.04}, "d_pC_per_N": {"d14": -0.2, "d15": 4.0, "d31": 4.3, "d33": -13.5}, "elastic_constants_GPa": {"C11": 111, "C12": 43.2, "C13": 47.3, "C33": 107, "C44": 37.4}}, "ground_state": {"method": "r²SCAN", "program": "our DFT code", "energy_above_hull_meV_per_atom": 12, "magnetic_order_without_4f_moments": "antiferromagnetic", "kind_of_order_is_decided_in_this_method": false}, "notes_on_the_results": {"notes": ["The longitudinal e is largest in size along c, at −1.04 C/m². Of that, −0.09 comes from the electrons with the atoms held, and −0.95 from the atoms' shifts, to which the vibration at 182 cm⁻¹ (76% S and 13% Fe, by kinetic energy) gives −0.54.", "A plate's most nearly longitudinal thickness vibration has a coupling k² of up to 6.6%, with the plate's normal along c. Along it, the static permittivity with the cell held is 16.1, and the stiffness against stretching is 107 GPa. A shear thickness vibration's k² is up to 4.3%, with the normal along any direction 33° from c. Its motion is along (x, y, z) = (0.83, 0.00, −0.56) if the normal lies between x and z, with an e of 0.45 C/m² in size and a stiffness at zero field of 31.9 GPa. The static permittivity along that normal is 16.0.", "In a film that its substrate holds in the plane, the transverse coefficient e₃₁,f, which is the charge on its faces for a stretch in the plane, is up to 0.52 C/m² in size, with the film's normal along any direction 58° from c. With that normal, e₃₁,f is −0.52 C/m² for a stretch along (x, y, z) = (−0.52, 0.01, 0.85) if the normal lies between x and z, against +0.03 for one across that. Of the −0.52, −0.11 comes from the electrons with the atoms held, and −0.41 from the atoms' shifts. The harvesting figure e₃₁,f²/ε is up to 1.9 GPa, with the normal along any direction 59° from c, where the film's relative permittivity is 16.0.", "In size, the largest longitudinal d is 13.5 pC/N, along c. The largest voltage coefficient g of a plate with electrodes on its faces, which is d over the free crystal's permittivity, both along its normal, is 86.0 mV m/N, along c. The largest shear coefficient of any cut is 14.5 pC/N in size, with the field along any direction 33° from c, and the shear in a plane that contains the field. The hydrostatic coefficient, which is the polarisation that an equal pressure on all sides gives, is 4.8 pC/N in size. For a field along the polar axis, in whichever sense gives the larger result, the least of the three principal strain coefficients is −4.7 pC/N.", "A comparison in PBEsol, with a U of 3.5 eV on Fe, on the crystal relaxed again, gave no result. Under a small strain the magnetic atoms' orbitals changed their filling, so the response couldn't be followed. That relaxation, and any run in PBEsol with phonons or Berry phases, count in this record's times, but not in its values.", "The remaining notes are on the crystal's structure and ground state.", "The magnetic order is undecided, since the states that were compared may fill their orbitals differently.", "A distortion to a lower symmetry strains the crystal by up to 0.5% and shifts atoms by up to 0.04 Å, which is averaged out in the structure that is given.", "Without a U, the gap in r²SCAN of a compound with moments on an open d shell can be several times too narrow."]}, "run_times": {"this_property": ["Our DFT code, r²SCAN finite-difference Γ-point phonons with their ground state (24 atoms, 48 k-points, spin-polarised): 3.2 h on 16 vCPUs (Intel Xeon).", "Our DFT code, r²SCAN single point with Berry-phase polarisation, 82 runs (24 atoms, spin-polarised): from 80 s (96 k-points) to 7.3 min (200 k-points) on 16 vCPUs (Intel Xeon), summing to 3.7 h.", "Our DFT code, HSE06 single point (24 atoms, 24 k-points, spin-polarised): 55 min on 16 vCPUs (Intel Xeon).", "Our DFT code, HSE06 DFPT permittivity and Born charges with their ground state (24 atoms, 24 k-points, spin-polarised): 4.5 h on 32 vCPUs (Intel Xeon).", "Our DFT code, PBEsol+U single point, 4 runs (spin-polarised): from 91 s (24 atoms, 90 k-points) to 5.6 min (48 atoms, 48 k-points) on 16 vCPUs (AMD EPYC), summing to 11 min.", "Our DFT code, PBEsol+U search for the lowest filling of the orbitals (48 atoms, 4 k-points, spin-polarised, light settings): 1.8 min on 16 vCPUs (AMD EPYC).", "Our DFT code, PBEsol+U relaxation (48 atoms, 12 k-points, spin-polarised, 8 steps): 10 min on 16 vCPUs (AMD EPYC).", "Our DFT code, PBEsol+U single point with band energies, 6 runs (24 atoms, 90 k-points, spin-polarised): from 89 s (bands at 15 k-points) to 2.6 min (bands at 108 k-points) on 16 vCPUs (AMD EPYC), summing to 13 min.", "Our DFT code, PBEsol+U DFPT Γ-point phonons, permittivity and Born charges with their ground state (24 atoms, 36 k-points, 288-point k-mesh for the field's response in a reduced basis, spin-polarised): 44 min on 32 vCPUs (AMD EPYC).", "Our DFT code, PBEsol+U single point with Berry-phase polarisation, 3 runs (24 atoms, 96 k-points, spin-polarised): 4.3 to 7.3 min each on 16 vCPUs (Intel Xeon), summing to 18 min.", "Together these used 306 vCPU-hours."]}}